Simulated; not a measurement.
{"formula": "Ba2SrHf2O7", "space_group": "I4/mmm", "property": "effective masses", "method": {"name": "r²SCAN without spin–orbit coupling or phonons, as the bare bands' conductivity masses, averaged over each edge's carriers at 300 K", "program": "The DFT code and BoltzTraP2 26.3.1", "known_error": "We have no test on bands as narrow as its holes', whose masses depend strongly on the functional, and whose real carriers often hop as small polarons, while in our tests the electrons' masses of 12 semiconductors were 8% off HSE06's."}, "notes": ["A carrier's mass is the harmonic mean over directions.", "The distance to the next band is the least at one k-point, among the states within 0.1 eV of the edge.", "Coordinates of k are in the reciprocal axes of the conventional cell.", "The remaining notes are on the crystal's structure and ground state.", "The gap in r²SCAN is typically 20 to 30% too narrow, by our tests."], "values": {"electron_mass_mₑ": 1.2, "electron_masses_by_direction_mₑ": {"in the ab plane": 0.96, "along c": 2.8}, "electron_density_of_states_mass_mₑ": 1.3, "effective_density_of_conduction_states_at_300_K_per_cm3": 3.7e+19, "conduction_bottom_at": "zone-boundary point k = (0, 0, 1)", "distance_to_the_next_conduction_band_eV": 0.03, "hole_mass_mₑ": 3.6, "hole_masses_by_direction_mₑ": {"in the ab plane": 4.5, "along c": 2.6}, "hole_density_of_states_mass_mₑ": 7.8, "effective_density_of_valence_states_at_300_K_per_cm3": 5.5e+20, "valence_top_at": "zone-boundary point k = (0.5, 0.5, 0)", "distance_to_the_next_valence_band_eV": 0.0}, "structure": {"cell": {"a": 4.145, "c": 21.689}, "sites": [["Ba", "4e", 0, 0, 0.1856], ["Sr", "2a", 0, 0, 0], ["Hf", "4e", 0, 0, 0.4048], ["O", "2b", 0, 0, 0.5], ["O", "4e", 0, 0, 0.3082], ["O", "8g", 0, 0.5, 0.093]], "relaxed_in": "r²SCAN", "starting_structure": "a calculated one from the Alexandria database"}, "ground_state": {"method": "r²SCAN", "program": "dft", "energy_above_hull_meV_per_atom": 36, "magnetic_order": "none"}, "run_times": {"this_property": ["r²SCAN single point with band energies, 3 runs (12 atoms, 64 k-points): from 9 s (bands at 1 k-point) to 15 s (bands at 52 k-points) on 4 vCPUs (AMD EPYC), summing to 36 s.", "r²SCAN single point with band energies, 4 runs (12 atoms, 64 k-points): from 13 s (bands at 247 k-points) to 18 s (bands at 320 k-points) on 16 vCPUs (AMD EPYC), summing to 67 s.", "BoltzTraP2, band interpolation and Boltzmann transport (12 atoms, 11 bands, 517 irreducible k-points): 19 s on 4 vCPUs (Intel Xeon).", "Together these used 22 vCPU-minutes."]}}